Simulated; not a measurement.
{"formula": "ThRhAl", "space_group": "P-62m", "property": "core-level shift in X-ray photoemission", "of": {"line": "Th 4f", "reference": "thorium, in space group 225"}, "method": {"name": "r²SCAN without spin–orbit coupling, with a core electron lifted to the Fermi level on one atom in a supercell of 81 atoms, and the valence electrons relaxed (ΔSCF). Our own script subtracts the reference crystal's result", "program": "VASP 6.6.1", "known_error": "In our tests on 43 lines of metals it missed the measured shifts by 0.3 eV on average, and Pd's and Pt's in intermetallics were about 0.6 too high."}, "notes": ["A positive shift is a higher binding energy than the reference's. The initial-state part is from the level's depth in the ground state, and the screening part is positive where the hole is screened less well than in the reference. Satellites, vibrations and surfaces are left out.", "The level's depth is from the crystal's own cell, and the screening part from two runs of the supercell with the same settings, with the hole and without. There the hole's atom is a species of its own, and the others may have softer PAW files.", "The reference was calculated at its measured structure."], "structure": {"cell": {"a": 7.157, "c": 4.163}, "sites": [["Th", "3f", 0.4204, 0, 0], ["Rh", "1a", 0, 0, 0], ["Rh", "2d", "1/3", "2/3", 0.5], ["Al", "3g", 0.7732, 0, 0.5]], "relaxed_in": "r²SCAN", "starting_structure": "a calculated one from the Materials Project"}, "values": {"binding_energy_from_the_fermi_level_eV": 333.15, "binding_energy_shift_eV": 0.05, "initial_state_part_eV": -0.24, "screening_part_eV": 0.3, "counted_from": "the Fermi level", "reference_counted_from": "the Fermi level"}, "ground_state": {"method": "r²SCAN", "program": "our DFT code", "energy_above_hull_meV_per_atom": 0, "magnetic_order": "none"}, "run_times": {"this_property": ["VASP, r²SCAN ground state with its core levels, 2 runs: 26 s (1 atom, 19×19×19 k-mesh) and 2.0 min (9 atoms, 588 k-points) on 16 vCPUs (AMD EPYC).", "VASP, r²SCAN ΔSCF core-level binding energy from a ground state and a core-hole run, 2 runs (3×3×3 k-mesh): 31 min (27 atoms) and 4.1 h (81 atoms) on 16 vCPUs (AMD EPYC).", "Together these used 74 vCPU-hours.", "Its runs, timed or not, include those on its reference."]}}